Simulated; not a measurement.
{"material": "amorphous SiO₂/largely crystalline HfO₂ with an oxide layer of 50% Ti and 50% U", "family": "dipole layers between amorphous silica and largely crystalline hafnia", "design": {"dopant": "U", "codopant": "Ti", "share": 50}, "added_cations_1e14_per_cm2": {"Ti": 3.63, "U": 3.63}, "method": "Learned potentials made this structure. NEP89 quenched the two films, and PET-MAD relaxed them, and then, with every mass set to 25 u, melted the middle of the stack at 5000 K, held it at 3200 K for 4.5 ps, cooled it to 1400 K in 9 ps and then to 100 K, and relaxed it. r²SCAN at 500 eV (PAW, Γ point, dipole correction) then relaxed it for up to 12 steps, towards 0.12 eV/Å. Atoms tagged 0 stayed where the potentials put them, and those tagged 2 moved as one body. The undoped stacks' and crystalline oxides' values were calculated beforehand in the DFT code, with the same PAW files. A threshold shift is the vacuum step of a blank, which is the same stack with a layer of HfO₂, less this stack's.", "check_against_measurements": "This method missed its check: for six elements, differences between mean shifts were 0.32 V off, where 0.25 was allowed and predicting no change gives 0.44. That supports a large change's direction, and not its size. The other quantities are unchecked. Measured with Ti alone, in other stacks: about +0.25 V for 1 nm of its oxide (Maeng et al., Applied Physics Letters 96, 082905, 2010). No measured shift was compared for U.", "limits": "There is no silicon channel, gate metal or fixed charge, and the layer was put at the interface by hand. The potentials have no explicit long-range electrostatics. PET-MAD's energies favour large dipoles more than r²SCAN's do, so it probably exaggerates differences between layers. The slab's free faces can set its gap. The melt's height is fixed by an assumed volume for each oxide, which the added thickness mostly repeats.", "note": "This is one small glass. Its step scatters from glass to glass by 0.6 to 1.2 V, depending on the layer, so only the mean of many is a prediction. A state's shares are as the DFT code divides it among the atoms, and another division would give other shares.", "zero_of_the_shifts": "The blank only adds HfO₂ to HfO₂, which should shift nothing, yet its vacuum step lies 0.26 ± 0.05 V from that of the stack with no layer, for an unknown cause. So the zero of these shifts is unsure by about that much, and those from the blank were mostly more negative than the measured ones. This layer's mean shift is negative from the blank and positive from the stack with no layer, so the calculation doesn't show which way it moves a threshold.", "threshold_shift_of_all_cells_V": {"mean": -0.193, "standard_error": 0.068, "cells": 116, "mean_from_the_stack_with_no_layer": 0.072}, "r2SCAN": {"vacuum_step_hafnia_less_silica_eV": -1.012, "slab_gap_eV": 2.026, "highest_filled_state_shares": {"Si": 0.0, "O": 0.95, "Hf": 0.05, "Ti": 0.0, "U": 0.0}, "lowest_empty_state_shares": {"Si": 0.0, "O": 0.1, "Hf": 0.0, "Ti": 0.0, "U": 0.89}, "threshold_shift_V": -0.821, "largest_force_left_eV_per_angstrom": 0.239, "dopants": {"Ti": {"effective_coordination_number": 4.76, "oxygen_bond_angstrom": 1.882, "share_of_its_oxygens_on_Si": 0.33, "share_of_its_oxygens_on_Hf": 0.5}, "U": {"effective_coordination_number": 3.96, "oxygen_bond_angstrom": 1.99, "share_of_its_oxygens_on_Si": 0.13, "share_of_its_oxygens_on_Hf": 0.4}}, "Si_O_Si_bridges": 43, "oxygens_on_one_Si": 10, "O_O_bonds": 0}, "structure_from_the_learned_potentials": {"cell_angstrom": [10.5, 10.5, 30.0], "elements": "Si O O O O Si O Si O O O O O O O O Si O O O O Si Si O Si Si Si Si O O O O O O O O O Si O O O Si Si O O O Si O Si Si Si Si O O Si O O O O O O O Si Si O O Si Si O Si O O Hf O O O Hf O O Hf O Hf Hf Hf O O O Hf Hf Hf O O O O O O O O O O O Hf O Hf Hf O O O Hf Hf O Hf O Hf O O O O O Hf Hf O O O O O Hf O O O O Hf Hf O Hf O O O O O O O Hf Hf O O O O O Ti Ti O O O O O U U U O O U Ti O O O O O O O O Ti", "tags": "1111100110011010000000000111011101111111110010011001101101101011000000012121111111212112121212121221222211211111112122222122211122122111222212221111111111111111111111111111", "positions_angstrom": [[9.644, 0.306, 10.98], [4.176, 6.248, 10.751], [5.425, 9.499, 12.501], [1.864, 10.325, 9.872], [4.296, 0.239, 10.506], [8.188, 0.898, 6.914], [1.486, 5.811, 5.265], [4.24, 10.472, 12.108], [1.744, 6.344, 17.374], [5.612, 6.841, 7.261], [10.018, 4.666, 8.524], [6.114, 4.655, 11.877], [4.37, 9.445, 15.872], [2.063, 1.444, 7.885], [8.722, 9.572, 10.456], [3.98, 1.221, 5.936], [5.26, 0.381, 6.507], [0.76, 6.857, 7.58], [5.217, 0.581, 8.107], [10.128, 4.132, 6.018], [8.543, 2.496, 7.24], [6.962, 6.324, 8.06], [1.515, 7.2, 6.174], [6.756, 0.891, 6.102], [4.861, 9.972, 9.216], [2.574, 6.432, 10.9], [9.228, 2.858, 12.783], [3.987, 2.329, 14.14], [9.312, 0.175, 5.939], [2.055, 5.723, 12.241], [6.449, 7.215, 11.7], [1.992, 7.94, 10.859], [3.102, 7.544, 6.388], [9.053, 1.488, 11.913], [2.678, 7.517, 14.848], [1.231, 7.958, 19.484], [6.238, 9.327, 9.768], [10.423, 3.49, 17.17], [0.269, 9.968, 11.825], [10.249, 1.208, 9.715], [6.444, 5.678, 9.475], [6.424, 4.11, 13.376], [1.259, 4.335, 5.978], [4.125, 8.691, 8.522], [1.731, 5.653, 9.761], [7.865, 5.227, 7.194], [2.407, 1.551, 6.254], [7.934, 8.872, 13.105], [1.717, 9.481, 11.243], [0.943, 5.465, 8.401], [9.067, 4.085, 7.273], [7.73, 9.184, 9.222], [8.323, 7.415, 15.289], [0.387, 9.993, 7.804], [6.422, 8.319, 12.905], [6.763, 7.969, 19.304], [1.448, 0.438, 5.558], [4.317, 1.333, 12.932], [8.519, 4.2, 19.176], [7.754, 7.709, 8.493], [7.701, 3.043, 13.387], [8.077, 10.421, 8.259], [5.782, 5.956, 10.946], [1.093, 3.274, 14.661], [0.643, 8.482, 5.621], [5.111, 9.277, 6.182], [0.287, 9.986, 6.181], [4.492, 8.036, 7.066], [2.027, 2.975, 5.521], [0.948, 0.635, 8.805], [1.867, 4.512, 7.481], [9.784, 4.229, 12.133], [8.378, 9.655, 23.197], [6.904, 5.192, 14.452], [4.498, 9.648, 24.683], [8.408, 1.192, 19.26], [9.915, 0.892, 20.59], [6.483, 0.734, 14.649], [5.002, 9.572, 18.452], [2.202, 6.14, 19.369], [3.386, 2.619, 21.086], [5.012, 7.989, 20.466], [0.544, 0.894, 24.294], [2.08, 9.77, 19.536], [7.263, 0.906, 22.914], [5.887, 6.158, 20.742], [8.683, 9.533, 20.783], [5.795, 0.901, 24.307], [7.388, 6.001, 19.272], [3.136, 6.139, 23.203], [0.655, 2.618, 20.904], [1.689, 9.641, 24.721], [3.196, 4.311, 19.179], [4.498, 6.143, 24.684], [3.742, 7.473, 18.855], [1.69, 6.139, 24.722], [7.483, 6.265, 17.226], [6.943, 6.155, 24.735], [1.693, 2.64, 24.72], [3.418, 6.158, 21.07], [4.548, 4.399, 22.719], [0.546, 7.892, 24.298], [4.544, 0.896, 22.722], [0.545, 4.392, 24.297], [2.085, 2.603, 19.485], [9.566, 2.094, 16.921], [4.501, 2.651, 24.676], [5.954, 2.695, 21.018], [9.51, 6.733, 16.862], [10.044, 7.843, 20.588], [0.546, 3.793, 18.661], [4.786, 0.983, 20.612], [10.201, 7.249, 13.166], [9.921, 4.306, 20.608], [9.791, 0.906, 22.71], [1.249, 3.12, 16.268], [9.795, 7.9, 22.714], [4.548, 7.891, 22.725], [9.748, 9.655, 24.668], [5.794, 4.401, 24.309], [8.381, 6.155, 23.203], [3.493, 9.631, 20.981], [7.266, 7.903, 22.917], [6.944, 2.652, 24.729], [6.94, 9.653, 24.726], [6.106, 4.281, 19.097], [4.731, 4.45, 20.606], [5.977, 1.363, 18.938], [2.017, 0.891, 22.906], [9.749, 6.15, 24.676], [8.633, 6.131, 21.062], [8.379, 2.656, 23.198], [3.134, 9.642, 23.204], [0.64, 9.784, 20.95], [7.261, 9.967, 19.112], [0.671, 5.874, 20.668], [9.792, 4.403, 22.713], [2.021, 7.89, 22.913], [7.266, 4.408, 22.918], [2.017, 4.391, 22.908], [8.58, 2.678, 21.139], [9.751, 2.651, 24.67], [5.797, 7.899, 24.312], [3.134, 2.643, 23.199], [2.182, 9.453, 17.507], [9.723, 4.804, 16.599], [2.78, 9.844, 12.388], [7.021, 10.417, 17.093], [10.236, 2.516, 14.056], [9.305, 8.485, 14.227], [7.24, 2.772, 19.637], [4.865, 6.392, 16.413], [3.372, 1.056, 19.037], [6.016, 9.881, 20.793], [0.846, 0.907, 18.959], [5.908, 7.702, 14.298], [7.875, 1.425, 15.637], [3.2, 7.623, 16.577], [0.26, 10.285, 16.714], [6.88, 2.685, 16.548], [9.19, 10.351, 15.028], [4.839, 0.39, 17.06], [0.37, 5.615, 12.87], [4.134, 1.759, 15.684], [1.371, 0.428, 15.478], [9.314, 7.044, 18.821], [0.084, 8.248, 15.872], [5.06, 3.509, 13.97], [0.787, 4.848, 14.408], [2.458, 2.83, 13.947], [9.503, 9.632, 17.938], [6.496, 6.524, 15.575]]}, "structure_after_r2SCAN": {"cell_angstrom": [10.5, 10.5, 30.0], "elements": "Si O O O O Si O Si O O O O O O O O Si O O O O Si Si O Si Si Si Si O O O O O O O O O Si O O O Si Si O O O Si O Si Si Si Si O O Si O O O O O O O Si Si O O Si Si O Si O O Hf O O O Hf O O Hf O Hf Hf Hf O O O Hf Hf Hf O O O O O O O O O O O Hf O Hf Hf O O O Hf Hf O Hf O Hf O O O O O Hf Hf O O O O O Hf O O O O Hf Hf O Hf O O O O O O O Hf Hf O O O O O Ti Ti O O O O O U U U O O U Ti O O O O O O O O Ti", "tags": "1111100110011010000000000111011101111111110010011001101101101011000000012121111111212112121212121221222211211111112122222122211122122111222212221111111111111111111111111111", "positions_angstrom": [[9.636, 0.221, 10.955], [4.12, 6.081, 10.745], [5.29, 9.344, 12.527], [1.868, 10.292, 9.85], [4.304, 0.215, 10.528], [8.188, 0.898, 6.914], [1.486, 5.811, 5.265], [4.214, 10.436, 12.129], [1.984, 5.93, 17.406], [5.612, 6.841, 7.261], [10.018, 4.666, 8.524], [6.059, 4.467, 11.807], [3.847, 9.457, 15.697], [2.063, 1.444, 7.885], [8.726, 9.489, 10.435], [3.98, 1.221, 5.936], [5.26, 0.381, 6.507], [0.76, 6.857, 7.58], [5.217, 0.581, 8.107], [10.128, 4.132, 6.018], [8.543, 2.496, 7.24], [6.962, 6.324, 8.06], [1.515, 7.2, 6.174], [6.756, 0.891, 6.102], [4.861, 9.972, 9.216], [2.539, 6.37, 10.939], [9.138, 2.698, 12.778], [3.921, 2.251, 14.172], [9.312, 0.175, 5.939], [1.963, 5.669, 12.264], [6.319, 7.051, 11.799], [2.074, 7.919, 10.907], [3.102, 7.544, 6.388], [8.972, 1.346, 11.898], [2.672, 7.101, 14.984], [0.999, 7.389, 19.479], [6.236, 9.32, 9.768], [10.344, 3.204, 17.187], [0.254, 9.884, 11.792], [10.247, 1.178, 9.732], [6.439, 5.669, 9.477], [6.354, 3.961, 13.327], [1.259, 4.335, 5.978], [4.125, 8.691, 8.522], [1.671, 5.653, 9.784], [7.865, 5.227, 7.194], [2.407, 1.551, 6.254], [7.762, 8.714, 13.185], [1.72, 9.457, 11.228], [0.943, 5.465, 8.401], [9.067, 4.085, 7.273], [7.719, 9.174, 9.209], [8.103, 7.296, 15.411], [0.387, 9.993, 7.804], [6.25, 8.157, 12.998], [6.595, 7.416, 19.334], [1.448, 0.438, 5.558], [4.38, 1.285, 12.966], [8.405, 3.641, 19.196], [7.754, 7.709, 8.493], [7.591, 2.831, 13.376], [8.077, 10.421, 8.259], [5.726, 5.824, 10.942], [1.0, 3.099, 14.642], [0.643, 8.482, 5.621], [5.111, 9.277, 6.182], [0.287, 9.986, 6.181], [4.492, 8.036, 7.066], [2.027, 2.975, 5.521], [0.948, 0.635, 8.805], [1.867, 4.512, 7.481], [9.686, 4.062, 12.125], [8.246, 9.091, 23.244], [6.931, 5.085, 14.311], [4.366, 9.084, 24.73], [8.313, 0.61, 19.302], [9.792, 0.326, 20.648], [6.199, 0.383, 14.876], [5.106, 8.981, 17.79], [2.132, 5.666, 19.42], [3.251, 2.058, 21.117], [4.921, 7.416, 20.627], [0.412, 0.33, 24.341], [1.978, 9.139, 19.612], [7.131, 0.342, 22.961], [5.793, 5.571, 20.785], [8.531, 8.975, 20.81], [5.663, 0.337, 24.354], [7.25, 5.445, 19.29], [3.004, 5.575, 23.25], [0.533, 2.061, 20.91], [1.557, 9.077, 24.768], [3.072, 3.774, 19.249], [4.366, 5.579, 24.732], [3.561, 7.28, 19.083], [1.558, 5.575, 24.769], [7.357, 5.859, 17.214], [6.811, 5.591, 24.782], [1.561, 2.076, 24.768], [3.337, 5.626, 21.1], [4.416, 3.835, 22.767], [0.414, 7.328, 24.345], [4.412, 0.332, 22.769], [0.413, 3.828, 24.344], [1.972, 2.04, 19.509], [9.463, 1.815, 16.919], [4.369, 2.087, 24.724], [5.832, 2.128, 21.05], [9.295, 6.51, 16.947], [9.876, 7.279, 20.646], [0.47, 3.308, 18.693], [4.646, 0.451, 20.63], [9.977, 7.029, 13.161], [9.809, 3.77, 20.64], [9.659, 0.342, 22.757], [1.142, 2.911, 16.231], [9.663, 7.336, 22.762], [4.416, 7.327, 22.772], [9.616, 9.091, 24.715], [5.663, 3.837, 24.356], [8.249, 5.591, 23.25], [3.365, 9.096, 21.088], [7.134, 7.339, 22.964], [6.812, 2.088, 24.776], [6.809, 9.088, 24.774], [5.982, 3.709, 19.128], [4.615, 3.878, 20.644], [5.873, 0.802, 18.942], [1.885, 0.327, 22.953], [9.617, 5.585, 24.723], [8.502, 5.561, 21.111], [8.247, 2.092, 23.246], [3.002, 9.078, 23.251], [0.525, 9.215, 21.011], [7.139, 9.417, 19.026], [0.579, 5.313, 20.691], [9.661, 3.839, 22.761], [1.89, 7.326, 22.96], [7.134, 3.844, 22.966], [1.886, 3.827, 22.955], [8.458, 2.124, 21.172], [9.619, 2.087, 24.717], [5.665, 7.335, 24.359], [3.002, 2.079, 23.246], [1.908, 8.883, 17.555], [9.695, 4.591, 16.716], [2.714, 9.914, 12.399], [7.145, 10.233, 17.036], [10.137, 2.328, 14.047], [9.136, 8.244, 14.266], [7.134, 2.2, 19.673], [4.836, 6.048, 16.487], [3.248, 0.438, 19.079], [5.833, 9.325, 20.661], [0.688, 0.306, 19.0], [5.711, 7.547, 14.396], [7.847, 1.189, 15.566], [3.254, 7.382, 16.667], [0.049, 9.841, 16.881], [6.754, 2.337, 16.502], [9.102, 10.14, 15.046], [4.928, 0.113, 16.745], [0.265, 5.451, 12.853], [4.017, 1.688, 15.704], [1.166, 0.221, 15.816], [9.136, 6.448, 18.916], [-0.06, 7.942, 15.808], [4.984, 3.461, 14.012], [0.664, 4.669, 14.387], [2.369, 2.68, 13.906], [9.259, 8.859, 17.949], [6.401, 6.266, 15.573]]}, "run_times": ["melt and quench of 2 cells with the learned potential PET-MAD, 64 runs (172 atoms): 2,239 to 7,518 s each on 4 vCPUs (AMD EPYC, Intel Xeon).", "r²SCAN relaxation, 127 runs (172 atoms): 419 to 7,161 s each on 16 vCPUs (AMD EPYC, Intel Xeon).", "HSE06 single point, 3 runs (172 atoms): 728 to 854 s each on 16 vCPUs (AMD EPYC)."]}